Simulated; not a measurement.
{"step": "cyclo[CH(O)CH2CH2CHCHCH2CH2CH]* → cod* + O*", "abbreviations": {"cod": "1,5-cyclooctadiene, C8H12"}, "face": "Ir(111)", "about": "Part of a network of reactions for the thermal atomic layer deposition of Ir on itself. The slab was cut from the crystal at rev-vdW-DF2's lattice (a = 3.859 Å), and is 11.1 Å thick, with its lowest 67% of atoms held. In rev-vdW-DF2's tests of this slab with Cl, CO and an adatom, a finer k-mesh than the energies' moved an energy of adsorption by up to 0.02 eV (1.0%), a wider cell (where the site was the same) by 0.05 eV (2.3%), and more held layers by 0.06 eV (2.9%), where the percentages are of those energies' mean size.", "method": "Plane-wave PAW DFT in our DFT code. rev-vdW-DF2 made the structures and vibrations, from starts that learned potentials proposed, and r²SCAN+rVV10, optB88-vdW and RPBE are single points on those structures. optB88-vdW is close kin to rev-vdW-DF2, so their agreement shows little, and RPBE has no dispersion, so it binds large fragments too weakly. A star marks what is adsorbed. Each fragment is alone in its cell on a clean face, where a film that grows is crowded and rough. Energies are electronic, with no zero-point energy unless they say so. The slab is Ir96, with its lowest 64 atoms held, in a cell of 1.03 nm² by 30 Å, with a dipole correction. Its k-mesh is 2×2 shifted for structures and 3×3 shifted for energies, which are extrapolated from a Gaussian smearing of 0.2 eV. Each energy had a search for lower electronic states. rev-vdW-DF2's also tested for a magnet, and the other methods have spin only where it found one. Wavenumbers are with the slab held still, so by the reduced mass the stretch of a bond to one of its atoms is too low, by up to about half where that atom is much the lighter. Reactants and products are each at their lowest found, and apart, from runs that aren't among those timed here. Atoms count as bonded within 1.22 times the sum of their covalent radii plus 0.1 Å, and hollows of different stacking aren't told apart.", "search": "The learned potential PET-MAD began 18 scans and 40 guesses with the bonds half made, and refined the lowest, which it also tried at 24 other places. Another learned potential climbed from 32 copies of the lowest tops. DFT tried 2 of the lowest paths, and a lower one may exist. Moves between sites and conformers are taken to be faster than the step. One calculator jumped between all these structures, which is the likely cause of any warning on its trajectory's energy.", "known_errors": ["Against 15 barriers of small molecules on Ru, Rh, Ir and NiAl, derived from measurements (three are those of functionals that match molecular beams, one of them RPBE), the mean absolute error was 0.41 eV (46% of the mean size) in rev-vdW-DF2, 0.50 (55%) in r²SCAN+rVV10, 0.35 (39%) in optB88-vdW and 0.16 (18%) in RPBE. On average rev-vdW-DF2 put the 7 from the gas 0.56 eV (77%) too low, the 5 splittings on the surface 0.29 eV (31%) too low and the 3 recombinations 0.28 eV (22%) too high. In rev-vdW-DF2, 29 differences between them of over 0.2 eV (0.87 on average) were 58% off, and 86% had the right sign. So rev-vdW-DF2 missed our pass mark (0.2 eV and 25%, with differences under 50% off and 85% right in sign). RPBE met it. Trends between faces are barely tested. No measured case had a halogen, a precursor or a large ligand, or was on Mo or a silicide.", "A random 162 steps were searched again on PET-MAD alone, about three times as hard and from another seed. In rev-vdW-DF2 its top was over 0.1 eV lower (about 14% of a typical barrier) in 24, and that much higher in 11. Only 10 of the lower ones were converged saddles that lead to the products, and those were at most 0.5 eV lower.", "As a test of the program alone, VASP made r²SCAN+rVV10 single points on the same structures for 1099 steps of smaller fragments without spin. Its barriers differed from our DFT code's by a mean 0.004 eV (0.6% of their mean size), and by at most 0.03."], "outcome": "The top is a saddle that was converged on DFT's forces, with a negative curvature along its mode. DFT relaxations from its two sides gave the structures before and after it. Those could stop at 0.05 eV/Å, so either may be a shelf and no true minimum.", "top_above_the_reactants_eV": {"rev-vdW-DF2": 0.99, "r²SCAN+rVV10": 1.07, "optB88-vdW": 0.91, "RPBE": 0.94, "range": "0.16 eV, 16% of their mean size (0.16 eV without RPBE)"}, "reaction_energy_eV": {"rev-vdW-DF2": -0.23, "r²SCAN+rVV10": -0.24, "optB88-vdW": -0.26, "RPBE": -0.31, "range": "0.08 eV, 31% of their mean size (0.03 eV without RPBE)", "signs": "agree"}, "rates": {"about": "By transition-state theory, at kT/h over the highest in free energy of the top and the two sides, with no tunnelling, diffusion or count of equivalent paths. Where two fragments meet, a constant is per site, and is to be multiplied by both coverages. The adsorbate's atoms vibrate harmonically on a rigid slab, with imaginary modes and those under 50 cm⁻¹ raised to that, which understates the entropy of what is loosely bound.", "°C": [200, 300, 400], "forward": {"rev-vdW-DF2_zero_point_change_to_the_top_eV": 0.03, "rev-vdW-DF2_prefactor_over_the_top_at_300_°C_per_s": "2.1e+13", "log10_rate_constant_per_s": {"rev-vdW-DF2": [2.4, 4.4, 5.8], "r²SCAN+rVV10": [1.5, 3.6, 5.1], "optB88-vdW": [3.2, 5.0, 6.3], "RPBE": [3.0, 4.8, 6.1], "range": [1.7, 1.4, 1.2], "range_without_RPBE": [1.7, 1.4, 1.2]}}, "backward": {"rev-vdW-DF2_zero_point_change_to_the_top_eV": 0.0, "rev-vdW-DF2_prefactor_over_the_top_at_300_°C_per_s": "4.4e+12", "log10_rate_constant_per_s": {"rev-vdW-DF2": [-0.3, 2.0, 3.6], "r²SCAN+rVV10": [-1.3, 1.2, 2.9], "optB88-vdW": [0.1, 2.3, 3.9], "RPBE": [-0.7, 1.7, 3.3], "range": [1.4, 1.1, 1.0], "range_without_RPBE": [1.4, 1.1, 1.0]}}}, "in_rev-vdW-DF2": {"apart": {"cyclo[CH(O)CH2CH2CHCHCH2CH2CH]*": "O to 1 Ir; C to 1 Ir (×3)", "cod*": "C to 1 Ir (×4)", "O*": "O to 3 Ir"}, "along_the_path": {"before": {"eV_against_the_top_on_the_structures_mesh": -0.71, "parting_O1–C2_Å": 1.45, "bonded": "O to 2 Ir; C to 1 Ir (×3)"}, "top": {"eV_against_the_top_on_the_structures_mesh": 0.0, "parting_O1–C2_Å": 2.03, "bonded": "O to 3 Ir; C to 1 Ir (×3)"}, "after": {"eV_against_the_top_on_the_structures_mesh": -0.91, "parting_O1–C2_Å": 3.24, "bonded": "O to 3 Ir; C to 1 Ir (×4)"}}, "at_the_top": {"bonds_to_the_slab_Å": {"O1–Ir(s)": [2.03, 2.07, 2.31], "C4–Ir(s)": [2.25], "C12–Ir(s)": [2.13], "C14–Ir(s)": [2.19]}, "own_bonds_Å": {"C2–C4": 1.44, "C4–C6": 1.53, "C6–C9": 1.53, "C9–C12": 1.52, "C12–C14": 1.51, "C14–C16": 1.53, "C2–C19": 1.49, "C16–C19": 1.55}, "bader_charge_e": -0.68, "bader_charges_e": {"O1": -0.79, "C2": 0.08, "C4": -0.12, "C6": 0.04, "C9": 0.05, "C12": -0.09, "C14": -0.1, "C16": 0.06, "C19": 0.06}, "work_function_eV": {"clean": 5.75, "with_it": 4.29}, "d_band_centre_of_the_bonded_atoms_when_clean_eV": -2.13, "largest_move_of_a_slab_atom_Å": 0.27, "wavenumbers_cm-1": "401i 89 91 137 208 211 227 245 286 314 330 380 390 477 485 522 586 620 684 735 764 812 823 833 867 937 966 974 989 1007 1033 1072 1111 1148 1162 1176 1189 1210 1227 1241 1268 1298 1303 1323 1338 1344 1374 1407 1415 1421 1440 2476 2850 2869 2872 2883 2892 2903 2917 2948 2971 2990 3048", "structure_Å": "O1 0.00 0.00 1.46; C2 0.30 1.45 2.85; H3 1.33 1.08 2.86; C4 0.13 2.78 2.32; H5 1.13 3.24 2.27; C6 -0.83 3.75 3.00; H7 -0.77 4.70 2.44; H8 -0.41 3.98 4.00; C9 -2.31 3.38 3.18; H10 -2.46 2.91 4.17; H11 -2.88 4.32 3.21; C12 -2.98 2.47 2.17; H13 -4.07 2.56 2.35; C14 -2.61 1.01 2.12; H15 -3.59 0.45 1.99; C16 -1.97 0.32 3.32; H17 -2.71 0.35 4.14; H18 -1.85 -0.74 3.06; C19 -0.62 0.85 3.86; H20 -0.11 0.01 4.36; H21 -0.81 1.62 4.62; Ir(s) -0.08 -1.82 0.03; Ir(s) -1.56 0.60 0.24; Ir(s) 1.30 0.55 0.00; Ir(s) -0.08 2.93 0.08; Ir(s) -2.86 2.97 0.09"}}, "run_times": ["a search for a fragment's poses with the learned potential PET-MAD (117 atoms): 922 s on 16 vCPUs (AMD EPYC).", "a search for a step's saddles with the learned potential PET-MAD (117 atoms): 1,473 s on 16 vCPUs (AMD EPYC).", "rev-vdW-DF2 search for a saddle and its ends in our DFT code, with the learned potential PET-MAD choosing the steps (117 atoms): 1,284 s on 16 vCPUs (AMD EPYC).", "rev-vdW-DF2 relaxation of a slab in our DFT code (96 atoms): 58 s on 16 vCPUs (AMD EPYC).", "rev-vdW-DF2 single point on a slab in our DFT code, with a search for lower electronic states, 3 runs (96 to 117 atoms): 37 to 608 s each on 16 vCPUs (AMD EPYC).", "r²SCAN+rVV10 single point on a slab in our DFT code, with a search for lower electronic states, 2 runs (96 to 117 atoms): 276 to 363 s each on 16 vCPUs (AMD EPYC).", "optB88-vdW single point on a slab in our DFT code, with a search for lower electronic states, 2 runs (96 to 117 atoms): 70 to 142 s each on 16 vCPUs (AMD EPYC).", "RPBE single point on a slab in our DFT code, with a search for lower electronic states, 2 runs (96 to 117 atoms): 52 to 122 s each on 16 vCPUs (AMD EPYC).", "searches for saddles and their ends with a learned potential, and not DFT (117 atoms): 19 s on one shared H100.", "rev-vdW-DF2 force constants of an adsorbate by finite differences in our DFT code, 4 runs (117 atoms): 828 to 1,125 s each on 16 vCPUs (AMD EPYC)."]}